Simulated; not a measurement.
{"formula": "La4NiAg", "space_group": "P2_1/m", "property": "magnetic ground state among collinear orders", "method": {"name": "r²SCAN", "program": "dft", "known_error": "On metals with no moment on V to Ni or in an f shell in our tests, it told rightly whether a magnet has a net moment or is an antiferromagnet in 4 of 7, gave moments to 7 of 18 that have no magnetic order, and made weak magnets' moments several times too large. Its competing phases and elements may have used any of our builds. Put on one zero, their energies agreed within 0.13 meV per atom in nine of ten, but about one magnetic run in fifty ended in another state."}, "notes": ["The moments are spins alone, and a site's is that within a sphere whose radius is about 0.4 of its atom's shortest bond.", "A label such as La1 counts that element's sites, in the structure's order."], "caution": "Some of these results are doubtful; see the notes after them.", "values": {"magnetic_order": "antiferromagnetic", "kind_of_order_is_decided_in_this_method": true, "net_moment_μB_per_formula_unit": 0.0, "site_moments_μB": {"La1": [0.07, -0.07], "La2": [0.09, -0.09]}, "list_of_orders": [{"order": "the ground state's order", "energy_meV_per_magnetic_atom": -8.2}, {"order": "parallel spins", "energy_meV_per_magnetic_atom": 0}, {"order": "no moments", "energy_meV_per_magnetic_atom": 5.1}]}, "structure": {"cell": {"a": 6.403, "b": 7.276, "c": 8.276, "beta": 109.51}, "sites": [["La", "2e", 0.0625, 0.25, 0.4207], ["La", "2e", 0.0791, 0.25, 0.8712], ["La", "4f", 0.4774, 0.0054, 0.2737], ["Ni", "2e", 0.7088, 0.25, 0.5538], ["Ag", "2e", 0.7151, 0.25, 0.0564]], "relaxed_in": "r²SCAN", "starting_structure": "a calculated one from the Alexandria database"}, "ground_state": {"method": "r²SCAN", "program": "dft", "energy_above_hull_meV_per_atom": 27}, "notes_on_the_results": {"notes": ["By their coarse meshes of k-points, the list's energies can be several meV off.", "Spins are parallel out to 3.69 Å, and opposed in all of the La1–La1 pairs at 4.04 Å and in all of the La1–La2 pairs at 4.29 Å. The spins form alternating (010) layers, 3.6 Å apart. DFT often gives a metal weak moments that the real one lacks, so this one's may not be real.", "This is the lowest state found from ten collinear starts. The list's distances and energies, per magnetic atom, are from rougher runs with fewer k-points, on the structure relaxed from parallel spins. With the full k-points, and relaxed only where that promised a gain, this state lies 6.8 meV per magnetic atom below parallel spins. Relaxing this order promised next to no gain, so its structure is the one to which the parallel start relaxed. Most of the moment lies outside the spheres of the atoms that count as magnetic, so these energies aren't couplings between those atoms' spins. The atoms that count as magnetic here are half of the La."]}}